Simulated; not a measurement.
{"formula": "Tl2Sn2Si2O7", "space_group": "P-3m1", "property": "elastic stiffness", "method": {"name": "r²SCAN, from the stresses under strains of about 1% with the atoms relaxed, at 0 K", "program": "dft", "known_error": "In our tests of r²SCAN on semiconductors and insulators without moments, the bulk modulus was typically 6% from the measured one (167 crystals), and the shear modulus 4%, mostly too high (57)."}, "notes": ["The constants are the independent ones, in Voigt's notation, with x along a and y in the plane of a and b.", "The first three moduli are a polycrystal's, as Hill's means of Reuss's and Voigt's bounds, and they give the sound speeds and the Debye temperature. The hydrostatic bulk modulus is a single crystal's, in the limit of zero pressure. The minimum conductivity is Cahill's estimate of what vibrations alone would carry in the same solid fully disordered, at high temperature, and isn't the crystal's.", "An elastically stable crystal can still have unstable vibrations.", "The values leave out spin–orbit coupling.", "The remaining notes are on the crystal's structure and ground state.", "The gap in r²SCAN is typically 20 to 30% too narrow, by our tests."], "structure": {"cell": {"a": 5.601, "c": 7.995}, "sites": [["Tl", "2d", "1/3", "2/3", 0.4006], ["Sn", "2d", "1/3", "2/3", 0.8833], ["Si", "2c", 0, 0, 0.2047], ["O", "1a", 0, 0, 0], ["O", "6i", 0.1592, 0.8408, 0.7308]], "relaxed_in": "r²SCAN", "starting_structure": "a calculated one, made by putting other elements into a structure from the Materials Project or the Crystallography Open Database and relaxing it with the learned potential PET-OMat"}, "values": {"bulk_modulus_GPa": 50.2, "shear_modulus_GPa": 24.3, "young_modulus_GPa": 62.8, "poisson_ratio": 0.29, "elastically_stable": true, "elastic_constants_GPa": {"C11": 132, "C12": 55.7, "C13": 21.3, "C33": 53.0, "C44": 13.7, "C14": -2.1}, "density_g_per_cm3": 6.22, "hydrostatic_bulk_modulus_GPa": 43.4, "bulk_modulus_bounds_GPa": [43.4, 57.0], "shear_modulus_bounds_GPa": [21.0, 27.6], "universal_anisotropy_index": 1.9, "bulk_over_shear_modulus": 2.07, "young_moduli_along_x_y_z_GPa": [104, 104, 48.2], "linear_compressibilities_along_x_y_z_per_TPa": [3.51, 3.51, 16.0], "longitudinal_sound_speed_km_per_s": 3.64, "transverse_sound_speed_km_per_s": 1.98, "mean_sound_speed_km_per_s": 2.2, "debye_temperature_K": 257, "minimum_lattice_thermal_conductivity_W_per_m_K": 0.65}, "ground_state": {"method": "r²SCAN", "program": "dft", "energy_above_hull_meV_per_atom": 0, "magnetic_order": "none"}, "run_times": {"this_property": ["r²SCAN relaxation in a fixed cell for the elastic constants, 4 runs (13 atoms, 100 k-points): from 15 s to 17 s (both of those: 6 steps) on 16 vCPUs (Intel Xeon), summing to 63 s.", "r²SCAN relaxation in a fixed cell for the elastic constants (13 atoms, 100 k-points, 1 step): 29 s on 4 vCPUs (Intel Xeon).", "Together these used 19 vCPU-minutes."]}}